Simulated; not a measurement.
{"formula": "Ta2Fe3Rh", "space_group": "P6_3/mmc", "property": "optical response and colour of a metal", "method": {"name": "r²SCAN", "program": "dft", "known_error": "In our tests on 21 metals, its reflectance near 633 nm missed the measured one by 4 percentage points in the median, but by 19 to 28 in copper, TiN and AuAl₂, and in an earlier test by 38 in VN."}, "notes": ["The spectrum is that of independent particles, without local fields or spin–orbit coupling. The free electrons' damping isn't calculated, but taken as 0.1 eV. The transitions between bands are smeared by 0.1 eV, and their lifetimes, which would smooth peaks and dips, are left out.", "A reflectance is a flat surface's at normal incidence, and the colour is that of its mirror reflection in daylight. They and ε are means over polarisations. The film is free-standing and has that mean ε, and the sunlight is AM1.5G. The sphere is far smaller than the wavelength, and a value for a range is a mean over photon energy.", "These are the figures of the magnetic order that is given, and can change much with that order. The plasma energy and colour can be far off if the moments are false.", "The lowest plasmon is taken as the first energy at which ε₁ rises through zero with an ε₂ under 2, or under 5 if that zero is sharp. The strongest peak of energy loss can lie far higher. Over 8 eV ε₁ often grazes zero, so the plasmon can be many eV wide, and another zero could have counted. Its energy hasn't been tested against measurement.", "The remaining notes are on the crystal's structure and ground state.", "r²SCAN puts the magnetic metals Cr, Fe and Co too low in energy beside many of their compounds, so one that has been made can seem unstable, most of all where that element is among its competing phases.", "r²SCAN can give a metal moments that are too large, or that the real one lacks, and can choose the wrong order."], "values": {"unscreened_plasma_energy_of_free_electrons_eV": 2.41, "least_unscreened_plasma_energy_over_polarisations_eV": 1.95, "polarisation_of_plasmon_and_onset": "across c", "lowest_plasmon_eV": 9.42, "interband_onset_eV": null, "reflectance_percent": {"450 nm": 56, "550 nm": 61, "633 nm": 62, "650 nm": 62}, "permittivity_at_633_nm": {"ε1": -2.6, "ε2": 30}, "interband_ε2": {"0.5 eV": 119, "0.75 eV": 88, "1 eV": 54, "1.25 eV": 45, "1.5 eV": 36, "2 eV": 29, "3 eV": 19, "5 eV": 10}, "plasmonic_quality_−ε1/ε2_at_633_nm": 0.09, "colour_CIELAB": {"L*": 82, "a*": 0, "b*": 4, "C*": 4}, "sunlight_absorbed_by_an_opaque_piece_percent": 36, "daylight_through_a_10_nm_film_percent": 16, "width_of_hyperbolic_range_eV": 0.0, "absorption_of_a_small_sphere_in_water_um2_per_um3": {"400 to 700 nm": 12, "700 to 1350 nm": 3.7}, "mean_interband_ε2_from_800_to_2500_nm": 64}, "structure": {"cell": {"a": 4.894, "c": 8.098}, "sites": [["Ta", "4f", "1/3", "2/3", 0.0589], ["Fe", "6h", 0.8265, 0.653, 0.25], ["Rh", "2a", 0, 0, 0]], "relaxed_in": "r²SCAN", "starting_structure": "a guess, made by putting other elements into a structure that a learned potential had relaxed, and scaling its cell"}, "ground_state": {"method": "r²SCAN", "program": "dft", "energy_above_hull_meV_per_atom": 63, "magnetic_order": "antiferromagnetic"}, "notes_on_the_results": {"notes": ["The free electrons' plasma energy is 2.41 eV (2.6 across c and 2.0 along c). The plasmon is given for light polarised across c, where the crystal conducts best. That polarisation's ε₁ first rises through zero at 0.11 eV, but with an ε₂ of 526 that is too damped to count as a plasmon. The lowest zero that is sharp, or has little loss, is the plasmon at 9.42 eV.", "For light polarised across c, the ε₂ of the transitions between bands is already over 1 at 0.3 eV, the lowest energy that is looked at, so no onset is given. A clear window, in which it stays under 1 just above the plasmon, is looked for only where the plasmon lies under 5 eV.", "At 633 nm, by axis, ε is −4.9 + 28i across c and 2.1 + 32i along c. Depending on the polarisation, it reflects 62% across c and 60% along c, a contrast of 2 points.", "The absorption of a small sphere of it in water has no strong, clear peak between 0.5 and 5 eV, but rises to 52 μm² per μm³ by 5 eV. The sphere's plasmon needs ε₁ near −3.5 and a small ε₂.", "From 0.3 eV, the lowest energy that is looked at, to 0.76 eV, ε₁ is negative for one polarisation and positive for another, and that is the widest of several such stretches. But to count as hyperbolic it has to be larger in size than ε₂ in both, and no such range is 0.05 eV wide. Within that stretch it comes nearest at 0.69 eV, where ε is −16 + 97i across c and 16 + 96i along c."]}, "run_times": {"this_property": ["r²SCAN single point with independent-particle optics (12 atoms, 600 k-points, 205 bands, k·p interpolation between the k-points, spin-polarised): 2.9 min on 16 vCPUs (Intel Xeon)."]}}